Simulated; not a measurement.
{"formula": "La2NiAuZn", "space_group": "P2_1/m", "property": "plasma frequency and Fermi velocity", "method": {"name": "r²SCAN", "program": "The DFT code and BoltzTraP2 26.3.1", "known_error": "In our tests on 28 metals, its plasma frequencies missed the measured ones by 13% in the median and were mostly too high, most of all in the magnets Fe and FeSn, at 1.7 and 2.6 times the measured."}, "notes": ["BoltzTraP2 interpolated the bands from 1936 irreducible k-points. The sums over the Fermi surface are at 300 K, without spin–orbit coupling. The plasma frequency is Drude's, unscreened. All electrons are taken to have one mean free path λ, which isn't calculated. Correlations that make electrons heavier are left out."], "structure": {"cell": {"a": 7.461, "b": 4.501, "c": 7.391, "beta": 112.13}, "sites": [["La", "2e", 0.0407, 0.25, 0.2102], ["La", "2e", 0.6473, 0.25, 0.3717], ["Ni", "2e", 0.0745, 0.25, 0.5905], ["Au", "2e", 0.6553, 0.25, 0.8347], ["Zn", "2e", 0.3229, 0.25, 0.9317]], "relaxed_in": "r²SCAN", "starting_structure": "a calculated one from the Alexandria database"}, "values": {"plasma_frequency_eV": 2.98, "rms_fermi_velocity_1e5_m_per_s": 2.95, "resistivity_times_mean_free_path_1e-16_ohm_m2": 18.2, "lowest_plasma_frequency_eV": 2.41, "highest_plasma_frequency_eV": 3.38, "resistivity_times_mean_free_path_along_best_axis_1e-16_ohm_m2": 14.2, "resistivity_times_mean_free_path_along_worst_axis_1e-16_ohm_m2": 25.6}, "ground_state": {"method": "r²SCAN", "program": "dft", "energy_above_hull_meV_per_atom": 25, "magnetic_order": "none"}, "notes_on_the_results": {"notes": ["The plasma frequency is 3.38 eV along b, 3.05 at 19° from c and 2.41 at 19° from the normal to the bc plane, with a root mean square of 2.98. On their own k-mesh, these sums have 0.89 states per eV and atom at the Fermi level.", "The resistivity times λ is 14.2 × 10⁻¹⁶ Ω m² along b, 18.1 at 18° from c and 25.6 at 18° from the normal to the bc plane, with a harmonic mean of 18.2."]}, "run_times": {"this_property": ["r²SCAN single point with band energies, 8 runs (10 atoms, 210 k-points): from 16 s (bands at 102 k-points) to 39 s (bands at 968 k-points) on 16 vCPUs, summing to 3.6 min.", "BoltzTraP2, band interpolation and Boltzmann transport, 4 runs (10 atoms, 7 bands): from 2 s (102 irreducible k-points) to 15 s (1,936 irreducible k-points) on 4 vCPUs (Intel Xeon), summing to 23 s.", "Together these used 60 vCPU-minutes."]}}